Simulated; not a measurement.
{"formula": "BP", "space_group": "P6_3mc", "property": "point defect", "of": {"defect": "Be on B's site"}, "method": {"name": "HSE06 supercell at one k-point, with the atoms held where r²SCAN left them after a search in PBEsol, and corrected for its size", "program": "VASP 6.6.1, with our DFT code for the band gap and the permittivities, our DFT code for the step to the valence-band top, and pydefect 0.10.1 for the correction", "known_error": "Only two deep acceptors' levels were checked, which were 0.06 and 0.13 eV deeper than measured. Any check of this hybrid's levels against measurement, here or in the notes, used r²SCAN's step from the supercell's highest filled level to the valence-band top. None was repeated with the hybrid's own step, which is used here. That step is calculated in our DFT code, and is taken to be the same in VASP."}, "notes": ["Charges from +1 to −1 were calculated, in a supercell of 72 atoms whose images lie 9.6 Å apart. There, at one mean-value k-point, away from Γ, VASP relaxed six defect structures with PBEsol, and then, with r²SCAN, the best at each charge that the defect held. A relaxation stops, often at its first step in the second functional, once it is predicted to gain under 4 meV more in the first or 8 meV in the second, and that gain is counted. One that runs out of steps may have up to 50 meV left. The size correction (after Kumagai and Oba) uses a static permittivity of 8.6 to 9.1 by axis.", "Only the nearest neighbours are listed, so longer bonds may be left out.", "A shallow level's depth isn't the hybrid's own, since the model takes its mass and permittivity from the study in r²SCAN.", "The remaining notes are on the crystal's structure and ground state.", "A real form can lie above another if it is made at high pressure or temperature. DFT can also misrank two forms, as r²SCAN puts rutile above anatase, and hcp Co above bcc.", "The gap in r²SCAN is typically 20 to 30% too narrow, by our tests."], "structure": {"cell": {"a": 3.191, "c": 5.295}, "sites": [["B", "2b", "1/3", "2/3", 0], ["P", "2b", "1/3", "2/3", 0.3742]], "relaxed_in": "r²SCAN", "starting_structure": "a calculated one from the Materials Project"}, "values": {"host_band_gap_eV": 1.71, "stable_charges": [0, -1], "transition_levels": [{"charges": "0/-1", "above_valence_band_eV": 0.08, "below_conduction_band_eV": 1.63, "kind": "shallow acceptor"}]}, "ground_state": {"method": "r²SCAN", "program": "our DFT code", "energy_above_hull_meV_per_atom": 14, "magnetic_order": "none"}, "notes_on_the_results": {"notes": ["VASP then ran HSE06 on two of the defect's structures and on the perfect cell, with the atoms held. Those are the states that were stable in r²SCAN or might become so, and the hybrid hasn't tested any other charge. The valence-band top is the perfect cell's highest level, moved by HSE06's own step from its k-point to the true top, and the gap of 1.7 eV is HSE06's by our DFT code. The step from the perfect cell's highest filled level to the valence-band top is 0.58 eV, by two HSE06 runs in our DFT code on r²SCAN's structures: the perfect supercell at its one k-point, and the crystal's own cell on a k-mesh. Having only one k-point shifts that level, usually downwards through the exact exchange, and counting the step from it cancels that error.", "As the Fermi level rises through the gap, the defect's charge goes from 0 to −1. (0/−1) is shallow: no deeper state of its hole was found, and a hydrogen-like model with a calculated band mass of 0.44 free-electron masses binds it by roughly 0.077 eV. No positive state was found to be stable in the gap.", "Counting from the valence-band top, the study from r²SCAN's energies, in the same gap, has (0/−1) shallow, about 0.077 eV from the valence-band top by a hydrogen-like model.", "At a charge of −1, it has 4 P at 2.02 to 2.05 Å, where B had 4 P at 1.96 Å.", "The remaining notes are on the crystal's structure and ground state.", "The crystal lies 14 meV per atom above another structure of this formula, a measured one (COD 9008835) in space group F-43m."]}, "run_times": {"this_property": ["Our DFT code, r²SCAN single point (4 atoms, 245 k-points): 3 s on 4 vCPUs (Intel Xeon 6975P-C).", "Our DFT code, HSE06 single point with band energies (4 atoms, 405 k-points, bands at 1 k-point): 20 s on 16 vCPUs (Intel Xeon).", "Our DFT code, r²SCAN single point with band energies (4 atoms, 486 k-points, bands at 4 k-points): 3 s on 4 vCPUs (Intel Xeon 6975P-C).", "Our DFT code, r²SCAN DFPT Γ-point phonons, permittivity and Born charges with their ground state (4 atoms, 405 k-points, further k-points of its own for the field's response): 23 s on 4 vCPUs (Intel Xeon).", "pydefect, finite-size charge corrections, 7 runs: 2 s each on 4 vCPUs, summing to 14 s.", "Our DFT code, HSE06 single point of the perfect supercell for the step to the valence-band top (72 atoms, 1 k-point): 15 s on 16 vCPUs (Intel Xeon).", "Our DFT code, HSE06 single point with band edges for the step to the valence-band top (4 atoms, 405 k-points): 10 s on 16 vCPUs (Intel Xeon).", "Its runs, timed or not, include those on the perfect crystal, and the semilocal search for the defect's structures."]}}